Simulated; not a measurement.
{"film": "amorphous InGaZnO₄ of low density (5.53 g/cm³)", "defect": "one added H", "method": "Plane-wave PAW DFT in VASP 6.6.1, with the potentials In_d, Ga_d_GW, Zn, O and H, at 450 eV, in a periodic amorphous cell of about 72 metal atoms, made self-consistent at the one k-point (¼, ¼, ¼). Each run begins with a rough one in PBEsol, which in a charged cell gives a BRMIX warning, as it starts from neutral atoms. Every run is a single point at a structure that r²SCAN relaxed in our DFT code, in a cell that a learned potential had quenched. A defect's structure is a minimum from a search about one site. It needn't be the lowest there, nor its charge the stable one. The cell has one defect for about 100 O, and a uniform background cancels any charge. Its O are matched to the perfect film's by the least movement, which also names any vacant site, and a distance from the defect is from the nearest of that site and its H. r²SCAN and LAK are meta-GGAs, and HSE06 is a screened hybrid. A quadrupole coupling, as NMR sees it, is C_Q = eQV_zz/h, where V_zz is the largest principal value in size of the electric field gradient at the nucleus, with the atoms at rest and no spin. η is that tensor's asymmetry, from 0 to 1, and near 1 the sign of C_Q means little. Q is 2.85783 for ²H, −25.58 for ¹⁷O, 772 for ¹¹⁵In, 107 for ⁷¹Ga and 122 for ⁶⁷Zn, in mb (Pyykkö, Mol. Phys. 116, 1328, 2018), the last good to 8%. The cores are frozen, so their polarisation is left out. The atoms described are any H, any hydroxyl's O, the nearest metal to any H on metal and, where electrons are trapped, the nearby metal or pair of metals whose spheres gain most s electrons in r²SCAN. Beside an H, those must also match the metals that hold the electrons in our DFT code. If that leaves no O or no metal, the most changed one is added, which is that within 4 Å whose 1s level the defect moves most, up or down. In, Ga and Zn count as bonded to O within 2.65, 2.35 and 2.5 Å, and to H within 2.45, 2.2 and 2.25, and H to O within 1.3.", "film's_making": "The film is modelled by 8 cubic, periodic and stoichiometric cells of 168 atoms, with no surface and no hydrogen of their own. A learned potential cooled each from a melt, at 10 K/ps from 1,900 to 700 K, in a swollen box that it then released, which left it less dense, with wider voids. r²SCAN relaxed the cells to zero pressure, though a cube keeps a shear stress of about 1 GPa, and aged them: it put a vacancy (neutral, and +2) or a proton at each O, or a hydride beside each metal atom, relaxed, undid that and relaxed again, and kept any form that was over 0.04 eV lower with no O–O or metal–metal bond. A wider search can still find lower ones. A sputtered or ALD film isn't made so, and its structure may differ.", "known_errors": "Against PySCF's r²SCAN with all electrons in 11 small molecules, the gradients at In, Ga and Zn were on average 10 to 12% too small with the usual potentials, and 2 to 4% with semicore ones, which free the next s and p shells. With either they were about 4% too small at O, and 3% too large at H. In four cells of amorphous InGaZnO₄, semicore potentials raised In's by 10%, Ga's by 9% and Zn's by 4%. No value here is corrected for that. In five defects' cells with the usual potentials, a cutoff of 600 eV or four k-points moved an element's in r²SCAN by under 1% on average. No larger cell was tried, and no second code has repeated a film.", "lab_check": "Against seven measured couplings of Zn, Ga and O in crystalline oxides and hydroxides, r²SCAN's median miss was 20%, which misses our bar of 15%, LAK's 20% and HSE06's 18%. r²SCAN's were 20 to 26% too small at three Ga, 43% at the one Zn, and up to 17% too large at three O. With semicore potentials, which we tried afterwards, its median miss was 18%. We found none at In or H, or in a film.", "series": "Quadrupole couplings: added H atoms in amorphous InGaZnO₄ of low density (5.53 g/cm³)", "cell": {"name": "cell 7, site 147", "atoms_with_no_defect": "In24 Ga24 Zn24 O96", "side_Å": 13.14, "film's_density_g/cm³": 5.53}, "charge": "−1", "hydrogen_is": "H on metal", "atoms_within_4_Å_of_the_defect_or_described_below,_by_their_numbers_in_this_cell,_xyz_in_Å": "H 168: 0.00 0.00 0.00; Zn 68: 0.72 -1.14 0.87; Zn 51: 0.68 0.38 -1.52; O 142: -0.39 2.10 -0.95; O 72: -1.15 -1.78 1.71; O 75: -2.75 -0.05 0.05; O 85: -0.37 -1.01 -2.57; O 123: 1.07 -2.55 -0.44; Zn 50: -2.28 1.67 -0.69; O 89: 2.56 -0.11 -1.39; O 147: 1.76 -0.44 2.33; O 125: -0.81 1.31 2.58; Zn 65: -2.27 -2.10 0.14; In 1: -2.43 0.01 2.16; Ga 24: 0.66 0.43 3.48; In 8: -0.17 -3.03 -2.11; O 79: 1.32 3.06 1.69; In 10: 0.83 3.71 -0.25; O 162: 1.22 1.74 -3.18; Ga 34: -0.39 3.12 2.38; In 19: 2.72 -2.09 -2.02", "about_this_form": ["This form came from a search for H on metal, which usually isn't the lowest at this charge: in r²SCAN a hydroxyl beside a metal–metal bond is often lower."], "nuclei": [{"nucleus": "²H of atom 168", "is": "an H on metal", "neighbours_(and_how_many_O_each_metal_has)": "Zn at 1.61 Å (3 O), Zn at 1.71 Å (4 O); nearest O at 2.34 and 2.73 Å", "C_Q_MHz": {"r²SCAN": 0.064, "LAK": 0.066, "HSE06": 0.066}, "η": {"r²SCAN": 0.55, "LAK": 0.55, "HSE06": 0.56}}, {"nucleus": "¹⁷O of atom 142", "is": "the most changed O within 4 Å", "neighbours_(and_how_many_O_each_metal_has)": "Zn at 1.95 Å (4 O), Zn at 2.11 Å (4 O), In at 2.11 Å (6 O), In at 2.13 Å (5 O)", "from_the_defect_Å": 2.34, "in_the_perfect_film": "Zn at 1.98 Å (4 O), Zn at 2.00 Å (4 O), In at 2.16 Å (5 O), In at 2.20 Å (6 O)", "moved_from_there_Å": 0.23, "in_the_perfect_film_in_r²SCAN": {"C_Q_MHz": 1.27, "η": 0.55}, "C_Q_MHz": {"r²SCAN": -1.78, "LAK": -1.72, "HSE06": -1.91}, "η": {"r²SCAN": 0.89, "LAK": 0.95, "HSE06": 0.88}}, {"nucleus": "⁶⁷Zn of atom 68", "is": "the nearest metal to an H on metal", "neighbours": "O at 1.92, 1.96 and 2.15 Å; H at 1.61 Å; nearest metal Zn at 2.83 Å", "from_the_defect_Å": 1.61, "in_the_perfect_film": "O at 1.87, 1.92, 2.09 and 2.15 Å; nearest metal In at 3.03 Å", "moved_from_there_Å": 0.72, "in_the_perfect_film_in_r²SCAN": {"C_Q_MHz": -31.5, "η": 0.34}, "C_Q_MHz": {"r²SCAN": 24.6, "LAK": 25.2, "HSE06": 25.7}, "η": {"r²SCAN": 0.56, "LAK": 0.54, "HSE06": 0.55}}], "other_atoms_within_4_Å": {"columns": "the atom (and its neighbours), its distance from the defect in Å, C_Q in MHz in the perfect film in r²SCAN, the same here in r²SCAN, LAK and HSE06, and η here in r²SCAN", "rows": ["Zn 51 (4 O and 1 H, was 4 O) 1.71 24.7 -12.6 -12.7 -12.8 0.51", "O 72 (In2Zn2) 2.72 -2.17 -2.39 -2.21 -2.62 0.63", "O 75 (InZn3) 2.75 3.31 3.60 3.47 3.70 0.20", "O 85 (In2Zn) 2.79 4.98 5.24 4.76 5.52 0.28", "O 123 (In3Zn) 2.80 -2.65 1.89 1.83 1.96 0.77", "Zn 50 (4 O) 2.91 22.7 22.4 23.0 22.9 0.32", "O 89 (InGaZn) 2.91 3.98 4.16 3.81 4.38 0.26", "O 147 (GaZn2) 2.95 5.61 5.83 5.45 6.02 0.25", "O 125 (InGa2) 3.00 5.99 6.13 5.76 6.34 0.32", "Zn 65 (4 O) 3.09 20.6 22.1 22.4 22.6 0.77", "In 1 (5 O) 3.25 132 141 139 150 0.56", "Ga 24 (4 O) 3.56 16.9 18.9 19.0 19.7 0.63", "In 8 (5 O) 3.70 294 284 279 301 0.04", "O 79 (InGa2) 3.73 5.37 5.27 4.87 5.50 0.17", "In 10 (5 O) 3.81 287 271 268 284 0.48", "O 162 (In2GaZn) 3.83 3.54 3.46 3.35 3.61 0.43", "Ga 34 (4 O) 3.94 33.8 34.0 34.0 35.0 0.47", "In 19 (6 O) 3.98 -281 -289 -287 -307 0.08"]}, "run_times": ["r²SCAN ground state, with core levels and field gradients, in VASP, 2 runs (168 to 169 atoms): 610 to 681 s each on 16 vCPUs (AMD EPYC, Intel Xeon).", "LAK ground state, with core levels and field gradients, in VASP (169 atoms): 747 s on 16 vCPUs (Intel Xeon).", "HSE06 ground state, with core levels and field gradients, in VASP (169 atoms): 3,085 s on 16 vCPUs (AMD EPYC)."]}